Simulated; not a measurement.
{"material": "amorphous SiO₂/largely crystalline HfO₂ with an oxide layer of 75% Ge and 25% In", "family": "dipole layers between amorphous silica and largely crystalline hafnia", "design": {"dopant": "In", "codopant": "Ge", "share": 75}, "added_cations_1e14_per_cm2": {"Ge": 5.44, "In": 1.81}, "method": "Learned potentials made this structure. NEP89 quenched the two films, and PET-MAD relaxed them, and then, with every mass set to 25 u, melted the middle of the stack at 5000 K, held it at 3200 K for 4.5 ps, cooled it to 1400 K in 9 ps and then to 100 K, and relaxed it. r²SCAN at 500 eV (PAW, Γ point, dipole correction) then relaxed it for up to 12 steps, towards 0.12 eV/Å. Atoms tagged 0 stayed where the potentials put them, and those tagged 2 moved as one body. The undoped stacks' and crystalline oxides' values were calculated beforehand in the DFT code, with the same PAW files. A threshold shift is the vacuum step of a blank, which is the same stack with a layer of HfO₂, less this stack's.", "check_against_measurements": "This method missed its check: for six elements, differences between mean shifts were 0.32 V off, where 0.25 was allowed and predicting no change gives 0.44. That supports a large change's direction, and not its size. The other quantities are unchecked. No measured shift was compared for Ge. No measured shift was compared for In.", "limits": "There is no silicon channel, gate metal or fixed charge, and the layer was put at the interface by hand. The potentials have no explicit long-range electrostatics. PET-MAD's energies favour large dipoles more than r²SCAN's do, so it probably exaggerates differences between layers. The slab's free faces can set its gap. The melt's height is fixed by an assumed volume for each oxide, which the added thickness mostly repeats.", "note": "This is one small glass. Its step scatters from glass to glass by 0.6 to 1.2 V, depending on the layer, so only the mean of many is a prediction. A state's shares are as the DFT code divides it among the atoms, and another division would give other shares.", "zero_of_the_shifts": "The blank only adds HfO₂ to HfO₂, which should shift nothing, yet its vacuum step lies 0.26 ± 0.05 V from that of the stack with no layer, for an unknown cause. So the zero of these shifts is unsure by about that much, and those from the blank were mostly more negative than the measured ones. This layer's mean shift is negative from the blank and positive from the stack with no layer, so the calculation doesn't show which way it moves a threshold.", "threshold_shift_of_all_cells_V": {"mean": -0.107, "standard_error": 0.071, "cells": 124, "mean_from_the_stack_with_no_layer": 0.168}, "r2SCAN": {"vacuum_step_hafnia_less_silica_eV": -0.783, "slab_gap_eV": 3.535, "highest_filled_state_shares": {"O": 0.94, "Si": 0.0, "Hf": 0.05, "In": 0.0, "Ge": 0.0}, "lowest_empty_state_shares": {"O": 0.57, "Si": 0.02, "Hf": 0.1, "In": 0.21, "Ge": 0.1}, "threshold_shift_V": -0.801, "largest_force_left_eV_per_angstrom": 0.107, "dopants": {"Ge": {"effective_coordination_number": 4.09, "oxygen_bond_angstrom": 1.768, "share_of_its_oxygens_on_Si": 0.17, "share_of_its_oxygens_on_Hf": 0.79}, "In": {"effective_coordination_number": 4.58, "oxygen_bond_angstrom": 2.127, "share_of_its_oxygens_on_Si": 0.2, "share_of_its_oxygens_on_Hf": 0.8}}, "Si_O_Si_bridges": 44, "oxygens_on_one_Si": 8, "O_O_bonds": 0}, "structure_from_the_learned_potentials": {"cell_angstrom": [10.5, 10.5, 29.0], "elements": "O O Si O O O O Si O O O Si O O O Si O Si Si O O O O O O O Si O Si Si O O O Si O O Si O Si O Si O O O O Si O O Si O Si O O O O Si O O Si O O Si Si O O Si Si O Si Si O O O Hf O Hf O Hf Hf Hf Hf Hf O O O O O Hf O O O O O O O Hf O Hf O Hf O Hf O O Hf O Hf O Hf O O O Hf O O O O Hf O O O O O Hf O Hf Hf O O O Hf O Hf O O O O Hf O Hf O O O O In O Ge O O O O Ge O In Ge O O O Ge O O Ge O O Ge O O", "tags": "01110110011110011111010011011001010100000110011000001100011110110000110111122212122222121112121122212221112212111122212212121121121111112222212111111111111111111111111", "positions_angstrom": [[8.967, 6.445, 8.159], [7.353, 1.541, 12.546], [1.567, 3.254, 13.26], [5.031, 6.704, 9.784], [9.405, 0.626, 8.045], [8.556, 4.527, 12.897], [9.371, 5.036, 10.375], [9.169, 3.607, 6.29], [5.308, 5.463, 5.331], [9.591, 0.081, 14.099], [8.848, 7.055, 12.738], [8.57, 5.881, 13.844], [3.876, 8.26, 11.596], [7.286, 8.563, 7.923], [1.901, 3.538, 7.572], [0.708, 2.08, 10.783], [7.752, 9.329, 12.432], [2.031, 4.321, 8.949], [9.72, 10.411, 9.432], [2.698, 9.35, 9.512], [4.008, 9.13, 7.412], [3.59, 4.727, 9.141], [6.119, 5.39, 7.764], [0.86, 5.498, 8.832], [5.177, 2.438, 11.04], [3.518, 0.379, 11.306], [3.455, 10.267, 8.407], [5.685, 3.901, 13.445], [2.836, 9.402, 11.123], [6.698, 5.622, 6.212], [3.082, 10.198, 5.25], [1.42, 1.869, 12.282], [2.336, 0.606, 7.583], [7.696, 7.806, 11.886], [7.866, 4.524, 5.865], [0.556, 0.668, 10.031], [9.377, 0.523, 6.418], [7.292, 7.122, 5.856], [1.704, 3.716, 5.969], [3.676, 7.601, 5.116], [1.979, 0.696, 5.988], [6.053, 10.453, 10.887], [6.217, 7.231, 12.129], [3.804, 6.419, 7.296], [4.608, 0.813, 8.93], [4.307, 4.809, 13.498], [8.59, 0.297, 10.497], [8.884, 2.026, 5.966], [8.414, 7.812, 8.833], [9.402, 3.874, 7.875], [4.685, 5.792, 8.487], [0.396, 0.261, 5.841], [1.62, 3.203, 10.069], [9.606, 5.824, 15.061], [2.661, 4.949, 5.406], [9.754, 5.168, 8.78], [0.123, 4.007, 5.608], [9.744, 2.673, 11.172], [7.468, 0.195, 11.627], [4.174, 5.727, 12.172], [7.862, 7.592, 10.306], [7.172, 8.71, 6.289], [9.654, 4.199, 11.746], [1.165, 2.596, 14.66], [8.358, 9.813, 5.92], [4.127, 9.036, 5.795], [3.829, 6.07, 5.713], [2.122, 2.226, 5.413], [4.817, 6.976, 11.381], [4.828, 0.94, 10.531], [5.762, 9.239, 5.623], [9.713, 8.824, 9.09], [2.44, 9.91, 14.93], [8.758, 0.31, 15.831], [0.602, 4.36, 12.543], [3.832, 9.473, 22.349], [0.33, 5.592, 23.829], [2.079, 1.637, 23.452], [4.469, 5.886, 16.875], [7.328, 4.229, 22.359], [5.692, 6.586, 20.008], [2.08, 6.889, 23.457], [9.07, 5.639, 21.877], [7.332, 8.037, 23.884], [9.068, 0.389, 21.866], [0.33, 8.035, 23.88], [7.411, 9.893, 20.198], [0.33, 4.226, 22.354], [8.926, 2.299, 19.016], [4.235, 1.02, 16.403], [3.586, 9.648, 20.228], [5.583, 8.359, 22.068], [5.446, 5.197, 18.619], [2.079, 5.638, 21.874], [0.45, 0.38, 16.426], [10.362, 6.296, 16.841], [7.327, 2.784, 23.882], [7.329, 9.475, 22.349], [9.076, 3.113, 22.065], [9.66, 6.69, 19.878], [9.079, 8.359, 22.065], [0.329, 9.474, 22.351], [7.324, 0.342, 23.823], [0.024, 4.38, 20.17], [7.496, 8.566, 18.131], [4.338, 1.641, 19.297], [9.076, 1.638, 23.451], [5.578, 3.112, 22.068], [2.372, 7.886, 19.324], [5.581, 5.641, 21.876], [6.04, 2.927, 17.703], [3.543, 4.029, 20.091], [4.428, 10.403, 14.816], [9.154, 2.244, 16.236], [3.831, 0.339, 23.822], [2.081, 3.11, 22.062], [0.33, 2.782, 23.875], [9.111, 0.504, 19.691], [5.577, 0.39, 21.864], [3.83, 8.034, 23.88], [7.393, 4.309, 20.289], [2.08, 8.359, 22.065], [5.61, 8.42, 19.099], [5.581, 6.888, 23.462], [6.766, 0.92, 15.471], [0.515, 2.491, 16.534], [5.578, 1.635, 23.452], [0.474, 8.052, 20.289], [7.671, 7.219, 19.835], [0.322, 0.342, 23.822], [5.417, 10.357, 19.74], [2.303, 9.615, 18.031], [1.809, 4.361, 18.868], [1.078, 6.284, 18.714], [0.42, 0.085, 20.049], [0.829, 7.938, 16.158], [7.327, 5.592, 23.839], [9.079, 6.89, 23.461], [3.827, 2.782, 23.882], [3.83, 4.226, 22.356], [2.077, 0.387, 21.869], [0.859, 4.46, 16.973], [3.83, 5.592, 23.831], [7.887, 8.811, 15.962], [0.941, 0.015, 13.467], [3.482, 4.114, 17.542], [4.657, 3.443, 18.77], [4.717, 1.226, 13.481], [6.241, 0.024, 17.928], [8.788, 10.192, 17.896], [3.234, 7.121, 17.563], [8.841, 3.944, 19.418], [5.371, 8.688, 14.647], [2.281, 0.81, 19.585], [6.662, 7.743, 15.302], [3.065, 3.773, 13.332], [3.758, 6.938, 20.269], [9.064, 5.21, 18.25], [5.876, 1.4, 16.896], [4.258, 5.579, 14.909], [7.112, 6.266, 14.478], [1.511, 9.484, 16.48], [9.311, 7.6, 18.014], [6.186, 7.138, 16.896], [5.796, 2.349, 12.705], [1.427, 2.396, 18.462], [1.507, 9.298, 11.988]]}, "structure_after_r2SCAN": {"cell_angstrom": [10.5, 10.5, 29.0], "elements": "O O Si O O O O Si O O O Si O O O Si O Si Si O O O O O O O Si O Si Si O O O Si O O Si O Si O Si O O O O Si O O Si O Si O O O O Si O O Si O O Si Si O O Si Si O Si Si O O O Hf O Hf O Hf Hf Hf Hf Hf O O O O O Hf O O O O O O O Hf O Hf O Hf O Hf O O Hf O Hf O Hf O O O Hf O O O O Hf O O O O O Hf O Hf Hf O O O Hf O Hf O O O O Hf O Hf O O O O In O Ge O O O O Ge O In Ge O O O Ge O O Ge O O Ge O O", "tags": "01110110011110011111010011011001010100000110011000001100011110110000110111122212122222121112121122212221112212111122212212121121121111112222212111111111111111111111111", "positions_angstrom": [[8.967, 6.445, 8.159], [7.357, 1.489, 12.574], [1.547, 3.17, 13.268], [5.02, 6.682, 9.797], [9.405, 0.626, 8.045], [8.524, 4.463, 12.867], [9.387, 5.006, 10.376], [9.169, 3.607, 6.29], [5.308, 5.463, 5.331], [9.571, -0.048, 14.142], [8.816, 6.993, 12.752], [8.535, 5.799, 13.836], [3.834, 8.201, 11.603], [7.286, 8.563, 7.923], [1.901, 3.538, 7.572], [0.722, 2.058, 10.76], [7.725, 9.28, 12.441], [2.029, 4.323, 8.947], [9.743, 10.399, 9.424], [2.708, 9.352, 9.521], [4.008, 9.13, 7.412], [3.592, 4.72, 9.13], [6.119, 5.39, 7.764], [0.86, 5.498, 8.832], [5.192, 2.398, 11.067], [3.578, 0.331, 11.326], [3.455, 10.267, 8.407], [5.658, 3.839, 13.463], [2.838, 9.387, 11.136], [6.698, 5.622, 6.212], [3.082, 10.198, 5.25], [1.441, 1.831, 12.243], [2.336, 0.606, 7.583], [7.68, 7.761, 11.891], [7.866, 4.524, 5.865], [0.589, 0.658, 9.984], [9.377, 0.523, 6.418], [7.292, 7.122, 5.856], [1.704, 3.716, 5.969], [3.676, 7.601, 5.116], [1.979, 0.696, 5.988], [6.107, 10.438, 10.837], [6.198, 7.192, 12.124], [3.804, 6.419, 7.296], [4.608, 0.813, 8.93], [4.285, 4.748, 13.525], [8.65, 0.25, 10.541], [8.884, 2.026, 5.966], [8.414, 7.812, 8.833], [9.402, 3.874, 7.875], [4.685, 5.792, 8.487], [0.396, 0.261, 5.841], [1.618, 3.206, 10.063], [9.563, 5.719, 15.059], [2.661, 4.949, 5.406], [9.754, 5.168, 8.78], [0.123, 4.007, 5.608], [9.749, 2.631, 11.149], [7.494, 0.156, 11.64], [4.161, 5.674, 12.199], [7.872, 7.574, 10.309], [7.172, 8.71, 6.289], [9.647, 4.148, 11.74], [1.132, 2.406, 14.629], [8.358, 9.813, 5.92], [4.127, 9.036, 5.795], [3.829, 6.07, 5.713], [2.122, 2.226, 5.413], [4.79, 6.927, 11.398], [4.86, 0.91, 10.527], [5.762, 9.239, 5.623], [9.718, 8.814, 9.069], [2.453, 9.787, 14.966], [8.729, 0.141, 15.876], [0.57, 4.288, 12.585], [3.789, 9.374, 22.414], [0.287, 5.493, 23.894], [2.036, 1.538, 23.517], [4.433, 5.727, 16.93], [7.284, 4.13, 22.424], [5.654, 6.458, 20.068], [2.037, 6.79, 23.522], [9.027, 5.541, 21.942], [7.289, 7.938, 23.948], [9.025, 0.29, 21.93], [0.287, 7.936, 23.944], [7.364, 9.763, 20.27], [0.286, 4.127, 22.419], [8.828, 2.113, 19.141], [4.219, 0.874, 16.459], [3.54, 9.51, 20.279], [5.54, 8.26, 22.133], [5.387, 5.06, 18.689], [2.036, 5.54, 21.938], [0.451, 0.209, 16.442], [10.342, 6.132, 16.852], [7.284, 2.685, 23.946], [7.286, 9.376, 22.414], [9.033, 3.014, 22.13], [9.618, 6.492, 19.899], [9.036, 8.26, 22.13], [0.285, 9.375, 22.415], [7.281, 0.243, 23.888], [-0.036, 4.236, 20.212], [7.469, 8.393, 18.16], [4.306, 1.502, 19.342], [9.032, 1.54, 23.516], [5.535, 3.014, 22.132], [2.327, 7.728, 19.381], [5.538, 5.542, 21.94], [6.003, 2.8, 17.745], [3.475, 3.878, 20.128], [4.442, 10.311, 14.844], [9.143, 2.066, 16.337], [3.788, 0.24, 23.887], [2.038, 3.011, 22.127], [0.287, 2.684, 23.939], [9.074, 0.312, 19.745], [5.534, 0.291, 21.928], [3.787, 7.935, 23.944], [7.362, 4.208, 20.345], [2.037, 8.261, 22.13], [5.579, 8.282, 19.134], [5.538, 6.789, 23.526], [6.744, 0.769, 15.53], [0.507, 2.315, 16.55], [5.534, 1.536, 23.517], [0.434, 7.834, 20.343], [7.643, 7.083, 19.871], [0.278, 0.243, 23.886], [5.384, 10.208, 19.792], [2.263, 9.449, 18.077], [1.758, 4.191, 18.896], [1.049, 6.11, 18.729], [0.385, -0.113, 20.137], [0.828, 7.773, 16.181], [7.283, 5.494, 23.904], [9.035, 6.791, 23.526], [3.783, 2.683, 23.946], [3.787, 4.127, 22.421], [2.034, 0.288, 21.934], [0.827, 4.282, 16.981], [3.786, 5.493, 23.896], [7.853, 8.652, 15.989], [0.946, 0.001, 13.537], [3.438, 3.95, 17.574], [4.613, 3.296, 18.821], [4.731, 1.161, 13.529], [6.25, -0.096, 18.002], [8.79, 9.999, 17.942], [3.208, 6.956, 17.615], [8.784, 3.778, 19.454], [5.338, 8.571, 14.697], [2.23, 0.648, 19.64], [6.612, 7.596, 15.336], [3.029, 3.723, 13.39], [3.726, 6.808, 20.33], [9.033, 5.009, 18.258], [5.858, 1.259, 16.961], [4.243, 5.503, 14.942], [7.071, 6.16, 14.463], [1.521, 9.316, 16.5], [9.275, 7.405, 18.023], [6.155, 6.974, 16.928], [5.792, 2.286, 12.733], [1.367, 2.22, 18.496], [1.508, 9.332, 12.007]]}, "run_times": ["melt and quench of 2 cells with the learned potential PET-MAD, 64 runs (167 atoms): 2,345 to 8,513 s each on 4 vCPUs (AMD EPYC, Intel Xeon).", "r²SCAN relaxation, 126 runs (167 atoms): 116 to 744 s each on 16 vCPUs (AMD EPYC, Intel Xeon).", "HSE06 single point, 4 runs (167 atoms): 436 to 985 s each on 16 vCPUs (AMD EPYC, Intel Xeon).", "r²SCAN relaxation (167 atoms): 988 s on 16 vCPUs (Intel Xeon)."]}